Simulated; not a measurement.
{"formula": "Mg2TaN3", "space_group": "C2/m", "property": "point defect", "of": {"defect": "interstitial N"}, "method": {"name": "r²SCAN supercell at one k-point, searched from several starting structures in PBEsol, relaxed in VASP, given its energies by single points in our DFT code, corrected for its size, and set against HSE06's band edges", "program": "VASP 6.6.1 for the supercells' structures, with our DFT code for their energies, our DFT code for the band edges and the permittivity, and pydefect 0.10.1 for the correction", "known_error": "This sort of defect wasn't checked systematically, but donors' levels deeper than 0.1 eV were 0.4 eV from measured ones on average, and anion vacancies' 0.6 eV; formation energies were 0.5 eV off for Schottky and Frenkel pairs, nearly all in halides, and a like calculation of neutral oxygen vacancies was 0.8 eV off. All those tests but the oxygen vacancies' had VASP's energies for the supercells, and not our DFT code's. The cells weren't relaxed again in our DFT code, which would usually change the energies only slightly. A capture's relaxation and emission peak are more sensitive to that."}, "notes": ["Charges from +5 to −3 were calculated, in a supercell of 96 atoms whose images lie 10.7 Å apart. There, at one mean-value k-point, away from Γ, VASP relaxed 30 defect structures with PBEsol, and then, with r²SCAN, the best at each charge that the defect held. A relaxation stops, often at its first step in the second functional, once it is predicted to gain under 4 meV more in the first or 8 meV in the second, and that gain is counted. One that runs out of steps may have up to 50 meV left. The size correction (after Kumagai and Oba) uses a static permittivity of 22 to 81 by axis.", "N₂ is taken as no richer than at 1000 K and 1 bar, and all else is at 0 K.", "Each charge's spin was chosen at a k-point that splits degenerate levels, and in PBEsol unless another came close there, so a higher one may be the true one. Only its likeliest places were calculated, so a lower one may have been missed. Only the nearest neighbours are listed, so longer bonds may be left out.", "The remaining notes are on the crystal's structure and ground state.", "The gap in r²SCAN is typically 20 to 30% too narrow, by our tests."], "caution": "Some of these results are doubtful; see the notes after them.", "structure": {"cell": {"a": 5.35, "b": 9.251, "c": 5.351, "beta": 109.64}, "sites": [["Mg", "2a", 0, 0, 0], ["Mg", "2d", 0, 0.5, 0.5], ["Mg", "4g", 0, 0.3372, 0], ["Ta", "4h", 0, 0.168, 0.5], ["N", "4i", 0.2308, 0, 0.7377], ["N", "8j", 0.2479, 0.1743, 0.2672]], "relaxed_in": "r²SCAN", "starting_structure": "a guess, made by putting other elements into another crystal's structure, and relaxing or resizing it with learned potentials"}, "values": {"host_band_gap_eV": 2.13, "stable_charges": null, "transition_levels": [{"charges": "+5/+3", "above_valence_band_eV": null, "below_conduction_band_eV": null}, {"charges": "+3/+2", "above_valence_band_eV": null, "below_conduction_band_eV": null}, {"charges": "+2/+1", "above_valence_band_eV": 0.84, "below_conduction_band_eV": 1.29}, {"charges": "+1/-1", "above_valence_band_eV": 1.36, "below_conduction_band_eV": 0.77}], "formation_energy_with_fermi_level_at_valence_band_top_eV": {"+5": 1.24, "+4": 1.98, "+3": null, "+2": 2.73, "+1": 3.57, "0": 5.1, "-1": 6.29}, "formation_energy_with_fermi_level_in_mid_gap_eV": 4.63, "growth_for_these_energies": {"favours_the_defect": "most", "chemical_potentials_from_elements_at_0_K_eV": {"N": -1.03}, "in_equilibrium_with": ["N₂ gas at 1000 K and 1 bar"]}, "opposite_growth": {"chemical_potentials_from_elements_at_0_K_eV": {"N": -2.48}, "in_equilibrium_with": ["elemental Mg", "solid MgTa₂N₃ from the Materials Project"], "adds_to_formation_energy_eV": 1.45}, "unpaired_electrons": {"+5": 0, "+3": 0, "+2": 1, "+1": 2, "-1": 0}, "capture_of_a_carrier": {"charge_before": -1, "captures": "hole", "zero_phonon_line_eV": 1.19, "relaxation_energy_eV": null, "mean_phonon_energy_meV": null, "huang_rhys_factor": null, "classical_barrier_to_nonradiative_capture_eV": null, "emission_peak_if_radiative_eV": null, "emission_width_at_300_K_eV": null}}, "ground_state": {"method": "r²SCAN", "program": "our DFT code", "energy_above_hull_meV_per_atom": 0, "magnetic_order": "none"}, "notes_on_the_results": {"notes": ["Aligned by the mean electrostatic potential, HSE06's valence-band top lies 0.52 eV below r²SCAN's, and its conduction-band bottom 0.08 eV above r²SCAN's, whose gap is 1.54 eV with the supercell's settings. These values leave out spin–orbit coupling, which narrows the ground state's gap by 0.03 eV. Unless it is said below, a deep level stays put while those edges move, so its depth changes by that edge's shift.", "The formation energies and levels are from single points in our DFT code with r²SCAN, at the same k-point, on the structures that VASP relaxed: the perfect cell's and the defect's at charges of +5, +4, +3, +2, +1, 0 and −1. The elements' energies are our DFT code's too, as the chemical potentials are. The structures, the spins, the orbitals that decide which states count and the relaxation that follows a capture are VASP's. So are r²SCAN's own gap and band edges above.", "The level (+1/−1) takes more than one electron at once (negative U), and there the charge 0 lies 0.17 eV higher.", "At a charge of −1, it has 1 N at 1.37 Å. At a charge of +1, with two unpaired electrons and 72% of the atoms' spin on two N, it has 1 N at 1.26 Å. At a charge of +2, with one unpaired electron and 72% of the atoms' spin on two N, it has 1 N at 1.20 Å. At a charge of +5, it has 3 N at 1.36 to 1.40 Å.", "At a charge of +3 it or the atoms near it can rearrange, but the best such structure that was found misses being stable by 0.26 eV where it comes nearest: it has 2 N at 1.34 to 1.40 Å.", "From its element at 0 K, whatever else that would form, it costs 1.03 eV less.", "At a charge of −1 the defect can capture a hole from the valence-band top, which frees 1.19 eV. The energy that the atoms then give to phonons is uncertain, since before they move the captured carrier may lie partly in a band, so it isn't given, and nor is what follows from it. Any error in HSE06's gap passes into these energies. This capture is at the level (0/−1), 1.19 eV above the valence-band top and 0.95 eV below the conduction-band bottom. That isn't among the levels above, since the state at a charge of 0 misses being stable by 0.17 eV where it comes nearest. In that state, with one unpaired electron and 65% of the atoms' spin on two N, it has 1 N at 1.31 Å.", "At a charge of +5 the correction for the cell's size is 0.9 eV. It takes the charge as a point, and hasn't been tested here at so high a charge, so what rests on that state is less sure than usual.", "The closed shell at a charge of +3 came out unstable beside a stable open one, from whose structure it wasn't started. So a lower form or spin of it may have been missed, and its energy and levels aren't settled.", "These numbers aren't settled, and are only for information. The charges that came out stable are +5, +2, +1 and −1. With the Fermi level at the valence-band top, the formation energy came out at 2.48 eV at a charge of +3. Counted from the valence-band top, the runs put the level (+5/+2) at 0.50 eV."]}, "run_times": {"this_property": ["Our DFT code, r²SCAN single point, 9 runs: from 6 s (12 atoms, 84 k-points) to 82 s (96 atoms, 1 k-point) on 4 vCPUs, summing to 6.9 min.", "Our DFT code, HSE06 single point with band energies (12 atoms, 84 k-points, bands at 2 k-points): 51 s on 16 vCPUs (AMD EPYC).", "Our DFT code, r²SCAN single point with band energies (12 atoms, 180 k-points, bands at 4 k-points): 6 s on 4 vCPUs (AMD EPYC).", "Our DFT code, r²SCAN DFPT Γ-point phonons, permittivity and Born charges with their ground state (12 atoms, 5×5×5 k-mesh, further k-points of its own for the field's response): 26 s on 16 vCPUs (AMD EPYC).", "pydefect, finite-size charge corrections, 35 runs: 2 to 4 s each on 4 vCPUs, summing to 91 s.", "Its runs, timed or not, include those on the perfect crystal, and any on an element, but not those behind its hull of competing phases."]}}